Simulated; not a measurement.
{"formula": "KCuMgSe2", "space_group": "P2/c", "property": "spin–orbit splittings at the band edges", "method": {"name": "r²SCAN with spin–orbit coupling", "program": "dft", "known_error": "In our tests on 11 semiconductors with no atom heavier than tellurium, r²SCAN's split-off energies were typically 5% under the measured ones (in Carrier and Wei, arXiv:cond-mat/0403409), while its gaps are usually too narrow, and its spin splittings have had only one test against measurement (Sakano et al., arXiv:1205.3005)."}, "notes": ["The bands, and so the gap, were made self-consistent with spin–orbit coupling, with no atom moved.", "The crystal has an inversion, which with time reversal keeps every level twofold, so no band's spins are split.", "Coordinates of k are in the reciprocal axes of the conventional cell.", "The remaining notes are on the crystal's structure and ground state.", "r²SCAN+rVV10 puts Cu's and Ag's filled d levels too high, so such a compound's gap is typically 0.6 to 1.1 eV too narrow, and can close."], "values": {"r²SCAN_gap_without_the_coupling_eV": 2.44, "r²SCAN_gap_with_the_coupling_eV": 2.43, "valence_top_at": "Γ", "conduction_bottom_at": "near k = (0, 0.04, 0)", "valence_spin_splitting_meV": 0, "valence_spin_splitting_coefficient_α_eV_Å": 0, "conduction_spin_splitting_meV": 0, "conduction_spin_splitting_coefficient_α_eV_Å": 0}, "structure": {"cell": {"a": 7.58, "b": 5.686, "c": 6.321, "beta": 112.09}, "sites": [["K", "2e", 0, 0.2693, 0.25], ["Cu", "2b", 0.5, 0.5, 0], ["Mg", "2f", 0.5, 0.9998, 0.25], ["Se", "4g", 0.2697, 0.2239, 0.8959]], "relaxed_in": "r²SCAN+rVV10", "starting_structure": "a calculated one from the Alexandria database"}, "ground_state": {"method": "r²SCAN+rVV10", "program": "dft", "energy_above_hull_meV_per_atom": 48, "magnetic_order": "none"}, "notes_on_the_results": {"notes": ["Without the coupling, neither edge is a threefold level that lies clear of the other bands, so no split-off energy is given.", "The remaining notes are on the crystal's structure and ground state.", "Another structure of this formula, one from our own calculations in space group I-4m2, lies 45 meV per atom below the crystal."]}, "run_times": {"this_property": ["r²SCAN single point, 2 runs (10 atoms): 14 s (36 k-points) and 34 s (160 k-points) on 4 vCPUs (Intel Xeon).", "r²SCAN single point with band energies (10 atoms, 36 k-points, bands at 106 k-points): 16 s on 16 vCPUs (Intel Xeon).", "r²SCAN single point with band energies, 2 runs (10 atoms, 36 k-points): 15 s (bands at 8 k-points) and 21 s (bands at 23 k-points) on 4 vCPUs (Intel Xeon).", "r²SCAN+SOC single point with band energies (10 atoms, 36 k-points, with a search for the band edges over many further k-points): 13 s on 16 vCPUs (Intel Xeon).", "Together these used 13 vCPU-minutes."]}}